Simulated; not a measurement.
{"formula": "La2MgZnTe5", "space_group": "Cmc2_1", "property": "orbital make-up of the electronic states", "method": {"name": "r²SCAN+rVV10, with Löwdin's projections of the states", "program": "our DFT code", "known_error": "In our tests on 61 crystals, our DFT code and VASP agreed within 0.05 eV on a centre and 1 point on a share nine times in ten, but another choice of orbitals often changes a share by 10 to 60% of itself, and typically moves a centre by 0.1 eV, or by 0.3 for an early metal's d and 0.7 for a metal's p."}, "notes": ["Our DFT code projects the states on free atoms' orbitals, made orthogonal by Löwdin's method, and our own script averages over energy, so counts and shares are approximate.", "A shell's centre is the mean energy of the middle 80% of its filled states, over all its element's atoms, and its marks are the means around their 10% and 90% points. Its count includes its share of the bonds, so a formally empty shell has one too.", "In our tests against measurement (in arXiv:1505.05245 and arXiv:2007.11150), r²SCAN put the d states of Zn and Cd 1.6 to 3.2 eV too high.", "Energies are from the valence-band top, and states are counted down to −12 eV, or −17 for La 5d, Zn 3d, Te 5s and Te 5p. A shell may have gaps between its marks, so its centre is a mean and needn't be a level. Weight in a distant band can pull a mark far out, and the centre too.", "The shares of the highest filled and the lowest empty state are means over any states that are degenerate with them. Those within 0.3 eV can differ, since a flatter band nearby can outweigh that state.", "The rest of the states lies in shells that aren't named, such as most elements' outer s, or in no orbital, as between the atoms. Most metals' empty p shells aren't projected on, so their neighbours' counts and shares take in part of that weight.", "The d shell of La is wide enough to take in part of the neighbours' states, so its weight in the filled states can be too high.", "The f shell of La is empty in the free atom, so its count is mixed in from other states, and its weight in the filled states depends much on the projection.", "r²SCAN puts the empty f levels of La too low, so their share of the lowest empty states can be too high.", "These states are calculated without spin–orbit coupling, which would split Te 5p.", "The remaining notes are on the crystal's structure and ground state.", "Without spin–orbit coupling, a narrow gap in r²SCAN+rVV10 of a compound of Sb, Te, Hg or Tl can be too wide as well as too narrow.", "With spin–orbit coupling a gap in r²SCAN+rVV10 is usually too narrow, so it needn't be nearer the real one than the gap without."], "structure": {"cell": {"a": 4.366, "b": 19.011, "c": 12.95}, "sites": [["La", "4a", 0, 0.1132, 0], ["La", "4a", 0, 0.1307, 0.3839], ["Mg", "4a", 0, 0.2025, 0.6738], ["Zn", "4a", 0, 0.4367, 0.2318], ["Te", "4a", 0, 0.0468, 0.6246], ["Te", "4a", 0, 0.2861, 0.0231], ["Te", "4a", 0, 0.3103, 0.3335], ["Te", "4a", 0, 0.3544, 0.688], ["Te", "4a", 0, 0.4977, 0.9078]], "relaxed_in": "r²SCAN+rVV10", "starting_structure": "a calculated one from the Alexandria database"}, "values": {"filled_shells": {"La 5d": {"electrons_per_atom": 1.9, "centre_eV": null, "lower_mark_eV": null, "upper_mark_eV": -1.0}, "La 4f": {"electrons_per_atom": 0.2, "centre_eV": -1.52, "lower_mark_eV": -4.2, "upper_mark_eV": -0.5}, "Zn 3d": {"electrons_per_atom": 10.0, "centre_eV": -7.02, "lower_mark_eV": -7.1, "upper_mark_eV": -6.9}, "Te 5s": {"electrons_per_atom": 1.8, "centre_eV": -10.76, "lower_mark_eV": -11.4, "upper_mark_eV": -9.0}, "Te 5p": {"electrons_per_atom": 4.8, "centre_eV": -2.26, "lower_mark_eV": -4.2, "upper_mark_eV": -0.8}}, "shares_within_0.3_eV_of_the_valence_band_top_percent": {"Te 5p": 85, "La 5d": 7, "La 4f": 3, "Zn 3d": 1, "the rest": 5}, "shares_within_0.3_eV_of_the_conduction_band_bottom_percent": {"La 5d": 60, "Te 5p": 15, "La 4f": 14, "Te 5s": 1, "the rest": 11}, "shares_of_the_highest_filled_state_percent": {"Te 5p": 90, "La 5d": 4, "La 4f": 1, "Zn 3d": 1, "the rest": 4}, "shares_of_the_lowest_empty_state_percent": {"La 5d": 55, "Te 5p": 21, "La 4f": 9, "Te 5s": 1, "the rest": 13}}, "ground_state": {"method": "r²SCAN+rVV10", "program": "our DFT code", "energy_above_hull_meV_per_atom": 21, "magnetic_order": "none"}, "notes_on_the_results": {"notes": ["Part of La 5d lies far down, among the s bands, which pull its lower mark down to −9.3 eV, and can pull its centre too, which comes out at −2.88 eV, so neither is given as a value."]}, "run_times": {"this_property": ["Our DFT code, r²SCAN+rVV10 single point with density of states (18 atoms, 108 k-points, 845-point k-mesh for the density of states): 3.2 min on 16 vCPUs (AMD EPYC)."]}}